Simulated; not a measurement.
{"formula": "SrRh2GaSi", "space_group": "P4/nmm", "property": "plasma frequency and Fermi velocity", "method": {"name": "r²SCAN", "program": "The DFT code and BoltzTraP2 26.3.1", "known_error": "In our tests on 28 metals, its plasma frequencies missed the measured ones by 13% in the median and were mostly too high, most of all in the magnets Fe and FeSn, at 1.7 and 2.6 times the measured."}, "notes": ["BoltzTraP2 interpolated the bands from 126 irreducible k-points. The sums over the Fermi surface are at 300 K, without spin–orbit coupling. The plasma frequency is Drude's, unscreened. All electrons are taken to have one mean free path λ, which isn't calculated. Correlations that make electrons heavier are left out."], "values": {"plasma_frequency_eV": 4.3, "rms_fermi_velocity_1e5_m_per_s": 5.73, "resistivity_times_mean_free_path_1e-16_ohm_m2": 16.2, "lowest_plasma_frequency_eV": 3.79, "highest_plasma_frequency_eV": 4.54, "resistivity_times_mean_free_path_along_best_axis_1e-16_ohm_m2": 13.9, "resistivity_times_mean_free_path_along_worst_axis_1e-16_ohm_m2": 24.5}, "structure": {"origin_choice": 2, "cell": {"a": 4.215, "c": 10.154}, "sites": [["Sr", "2c", 0.25, 0.25, 0.2491], ["Rh", "2a", 0.75, 0.25, 0], ["Rh", "2c", 0.25, 0.25, 0.6417], ["Ga", "2b", 0.75, 0.25, 0.5], ["Si", "2c", 0.25, 0.25, 0.8822]], "relaxed_in": "r²SCAN", "starting_structure": "a calculated one from the Open Quantum Materials Database"}, "ground_state": {"method": "r²SCAN", "program": "dft", "energy_above_hull_meV_per_atom": 13, "magnetic_order": "none"}, "notes_on_the_results": {"notes": ["The plasma frequency is 4.54 eV in the ab plane and 3.79 along c, with a root mean square of 4.30. On their own k-mesh, these sums have 0.39 states per eV and atom at the Fermi level.", "The resistivity times λ is 13.9 × 10⁻¹⁶ Ω m² in the ab plane and 24.5 along c, with a harmonic mean of 16.2."]}, "run_times": {"this_property": ["r²SCAN single point with band energies (10 atoms, 256 k-points, bands at 50 k-points): 18 s on 4 vCPUs (AMD EPYC).", "r²SCAN single point with band energies, 2 runs (10 atoms, 256 k-points): 11 s (bands at 126 k-points) and 19 s (bands at 320 k-points) on 16 vCPUs (AMD EPYC).", "BoltzTraP2, band interpolation and Boltzmann transport, 2 runs (10 atoms, 9 bands): 4 s (126 irreducible k-points) and 5 s (50 irreducible k-points) on 4 vCPUs (AMD EPYC).", "Together these used 9.8 vCPU-minutes."]}}